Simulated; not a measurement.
{"formula": "CsSbSe2", "space_group": "P2_1/c", "property": "Bader charges", "method": {"name": "r²SCAN+rVV10, with Bader's analysis of the density", "program": "our DFT code", "known_error": "In our tests on over 100 crystals, our DFT code's and VASP's mean charges of an element differed by 0.01 e in the median, and by about 0.3 e at most, in perchlorates, where our DFT code's match a calculation with all the electrons."}, "notes": ["A Bader charge is not an oxidation state: in a salt it's usually smaller, and in an alloy it also counts how the atoms share the space.", "Our own script averages the atoms' charges, and gives any maximum of the density on a bond between two like atoms of a non-metal or metalloid to those atoms.", "The values leave out spin–orbit coupling.", "The remaining notes are on the crystal's structure and ground state.", "A measured crystal that otherwise matches it is reported with a distortion to a lower symmetry, which the calculated one lacks.", "The gap in r²SCAN+rVV10 is typically 20 to 30% too narrow, by our tests."], "structure": {"cell": {"a": 7.569, "b": 10.193, "c": 7.477, "beta": 102.74}, "sites": [["Cs", "4e", 0.1655, 0.5614, 0.2881], ["Sb", "4e", 0.4096, 0.1692, 0.369], ["Se", "4e", 0.1725, 0.2477, 0.5453], ["Se", "4e", 0.3233, 0.5699, 0.7964]], "relaxed_in": "r²SCAN+rVV10", "starting_structure": "a measured one from the Crystallography Open Database"}, "values": {"mean_charges_e": {"Cs": 0.8, "Sb": 0.9, "Se": -0.85}, "mean_basin_volumes_Å3": {"Cs": 38.3, "Sb": 27.4, "Se": 37.5}}, "ground_state": {"method": "r²SCAN+rVV10", "program": "our DFT code", "energy_above_hull_meV_per_atom": 0, "magnetic_order": "none"}, "notes_on_the_results": {"notes": ["The remaining notes are on the crystal's structure and ground state.", "The crystal's relaxation began in space group P2_1/c with 32 atoms in the primitive cell, and ended within 0.03 Å of a smaller cell in that group."]}, "run_times": {"this_property": ["Our DFT code, r²SCAN+rVV10 single point with Bader charges (16 atoms, 72 k-points): 22 s on 16 vCPUs (Intel Xeon)."]}}